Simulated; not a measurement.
{"formula": "HfMoO4", "space_group": "C2/m", "property": "infrared spectrum", "method": {"name": "r²SCAN+U (U = 2.7 eV on Mo), from the harmonic vibrations at Γ and the Born charges, with those charges from Berry phases, and with the electronic permittivity in HSE06", "program": "dft", "known_error": "In our tests of r²SCAN on 200 measured infrared and Raman lines of 41 crystals, half of the frequencies were within 1.6% and nine in ten within 7%, soft ones worst, but no intensity was compared with a measurement; none of those tests was on a magnet."}, "notes": ["In our tests HSE06's electronic permittivity was 5% below the measured one in MnO, and 7 to 25% below PBEsol+U's in four oxides.", "By symmetry, the optical modes are 3Ag + 3Bg, seen in Raman spectra alone; and 3Au + 6Bu, seen in infrared spectra alone.", "Only a few kinds of bond are examined in naming a mode's motion, so it may also stretch others.", "The magnetic order has less symmetry than the atoms, and the modes are averaged over its domains, so any splitting that it causes is left out.", "The lines are at their harmonic, transverse frequencies. Stability away from Γ wasn't calculated. Intensities are areas, averaged over directions and for a mole of the formula as it's written. A relative one has the largest as 100, and is null where symmetry forbids the line. Brackets give the direction of the field that is absorbed. Only the main shares of the kinetic energy are given.", "The values leave out spin–orbit coupling.", "The remaining notes are on the crystal's structure and ground state.", "The gap in r²SCAN+U may be too narrow, but a U on Mo or W can also open a gap in a crystal that is really a metal.", "r²SCAN+U can choose the wrong magnetic order, or give one to a crystal that really has none.", "With a U, an order of the d orbitals can distort a crystal far more than it really does."], "caution": "The crystal's structure or ground state is in some doubt; see the notes after the results.", "structure": {"cell": {"a": 6.747, "b": 6.711, "c": 3.216, "beta": 91.38}, "sites": [["Hf", "2a", 0, 0, 0], ["Mo", "2d", 0, 0.5, 0.5], ["O", "4h", 0, 0.1975, 0.5], ["O", "4i", 0.3098, 0, 0.0119]], "relaxed_in": "r²SCAN+U (U = 2.7 eV on Mo)", "starting_structure": "a calculated one from the Alexandria database"}, "values": {"infrared_active_lines": 9, "strongest_line_cm-1": 345, "its_intensity_km_per_mol": 2241, "total_intensity_km_per_mol": 8541, "highest_polar_longitudinal_frequency_cm-1": 763, "lines": [{"frequency_cm-1": 119, "symmetry": "Bu (⊥ b)", "relative_intensity": 3, "raman_active": false, "kinetic_energy": "Mo 48%, Hf 41%"}, {"frequency_cm-1": 133, "symmetry": "Bg", "relative_intensity": null, "raman_active": true, "kinetic_energy": "O 100%"}, {"frequency_cm-1": 206, "symmetry": "Bu (⊥ b)", "relative_intensity": 54, "raman_active": false, "kinetic_energy": "O 56%, Hf 37%"}, {"frequency_cm-1": 215, "symmetry": "Au (∥ b)", "relative_intensity": 27, "raman_active": false, "kinetic_energy": "O 61%, Hf 34%"}, {"frequency_cm-1": 279, "symmetry": "Bu (⊥ b)", "relative_intensity": 12, "raman_active": false, "kinetic_energy": "Mo 54%, O 35%"}, {"frequency_cm-1": 299, "symmetry": "Au (∥ b)", "relative_intensity": 32, "raman_active": false, "kinetic_energy": "Mo 66%, O 23%"}, {"frequency_cm-1": 345, "symmetry": "Bu (⊥ b)", "relative_intensity": 100, "raman_active": false, "kinetic_energy": "O 81%", "motion": "stretches Hf–O"}, {"frequency_cm-1": 385, "symmetry": "Bg", "relative_intensity": null, "raman_active": true, "kinetic_energy": "O 100%"}, {"frequency_cm-1": 448, "symmetry": "Au (∥ b)", "relative_intensity": 76, "raman_active": false, "kinetic_energy": "O 97%", "motion": "stretches Mo–O and Hf–O"}, {"frequency_cm-1": 451, "symmetry": "Bu (⊥ b)", "relative_intensity": 12, "raman_active": false, "kinetic_energy": "O 90%", "motion": "stretches Mo–O"}, {"frequency_cm-1": 491, "symmetry": "Bg", "relative_intensity": null, "raman_active": true, "kinetic_energy": "O 100%", "motion": "stretches Hf–O"}, {"frequency_cm-1": 507, "symmetry": "Bu (⊥ b)", "relative_intensity": 65, "raman_active": false, "kinetic_energy": "O 90%", "motion": "stretches Mo–O and Hf–O"}, {"frequency_cm-1": 508, "symmetry": "Ag", "relative_intensity": null, "raman_active": true, "kinetic_energy": "O 100%", "motion": "stretches Mo–O"}, {"frequency_cm-1": 609, "symmetry": "Ag", "relative_intensity": null, "raman_active": true, "kinetic_energy": "O 100%", "motion": "stretches Hf–O and Mo–O"}, {"frequency_cm-1": 795, "symmetry": "Ag", "relative_intensity": null, "raman_active": true, "kinetic_energy": "O 100%", "motion": "stretches Hf–O and Mo–O"}]}, "ground_state": {"method": "r²SCAN+U", "program": "dft", "energy_above_hull_meV_per_atom": 56, "magnetic_order": "antiferromagnetic"}, "notes_on_the_results": {"notes": ["The Born charges, as means over directions and each element's atoms, are 5.95 for Hf, 5.37 for Mo and −2.83 for O. A line's dipole needn't follow from the mean Born charges, since their principal values run from 3.43 to 6.71 for Mo and from −4.39 to −1.21 for O.", "The remaining notes are on the crystal's structure and ground state.", "The crystal's relaxation began in space group Cmmm with 6 atoms in the primitive cell, and didn't keep that symmetry.", "A U works against bonds between atoms of Mo or W, and favours moments in their place. In this crystal, atoms of Mo or W have moments, and their polyhedra share edges or faces. Not all such neighbours really bond. But if these do, their moments, their couplings and the gap may be false, and a form with shorter bonds may be more stable. An oxide may also seem much more stable than it is: of 36 with such moments, the U lowered the energy above the hull in 28, and by over 100 meV per atom in 11."]}, "run_times": {"this_property": ["r²SCAN+U finite-difference Γ-point phonons with their ground state (12 atoms, 96 k-points, spin-polarised): 4.3 min on 16 vCPUs (AMD EPYC).", "r²SCAN+U single point with Berry-phase polarisation, 19 runs (12 atoms, 162 k-points, spin-polarised): 16 to 30 s each on 16 vCPUs (AMD EPYC), summing to 6.7 min.", "HSE06 single point (12 atoms, 30 k-points, spin-polarised): 2.4 min on 16 vCPUs (AMD EPYC).", "HSE06 DFPT permittivity and Born charges with their ground state (12 atoms, 30 k-points, further k-points of its own for the field's response, spin-polarised): 17 min on 16 vCPUs (AMD EPYC).", "Together these used 8.2 vCPU-hours."]}}